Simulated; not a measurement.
{"formula": "Y4RuAu3", "space_group": "P4/mmm", "property": "optical response and colour of a metal", "method": {"name": "r²SCAN", "program": "dft", "known_error": "In our tests on 21 metals, its reflectance near 633 nm missed the measured one by 4 percentage points in the median, but by 19 to 28 in copper, TiN and AuAl₂, and in an earlier test by 38 in VN."}, "notes": ["The spectrum is that of independent particles, without local fields or spin–orbit coupling. The free electrons' damping isn't calculated, but taken as 0.1 eV. The transitions between bands are smeared by 0.1 eV, and their lifetimes, which would smooth peaks and dips, are left out.", "A reflectance is a flat surface's at normal incidence, and the colour is that of its mirror reflection in daylight. They and ε are means over polarisations. The film is free-standing and has that mean ε, and the sunlight is AM1.5G. The sphere is far smaller than the wavelength, and a value for a range is a mean over photon energy. The dip is the lowest clear local minimum from 390 to 750 nm, and its place is only rough.", "r²SCAN puts the filled d bands of Au too high, so any transitions from them begin too low, in a true metal by some tenths of an eV.", "The lowest plasmon is taken as the first energy at which ε₁ rises through zero with an ε₂ under 2, or under 5 if that zero is sharp. The strongest peak of energy loss can lie far higher. Over 8 eV ε₁ often grazes zero, so the plasmon can be many eV wide, and another zero could have counted. Its energy hasn't been tested against measurement."], "values": {"unscreened_plasma_energy_of_free_electrons_eV": 4.86, "least_unscreened_plasma_energy_over_polarisations_eV": 4.76, "polarisation_of_plasmon_and_onset": "none, as they are those of the mean ε", "lowest_plasmon_eV": 12.11, "interband_onset_eV": null, "reflectance_percent": {"450 nm": 32, "550 nm": 52, "633 nm": 49, "650 nm": 50}, "permittivity_at_633_nm": {"ε1": -2.4, "ε2": 11}, "dip_in_reflectance": {"wavelength_nm": 440, "reflectance_percent": 31}, "interband_ε2": {"0.5 eV": 63, "0.75 eV": 37, "1 eV": 22, "1.25 eV": 15, "1.5 eV": 11, "2 eV": 11, "3 eV": 7.4, "5 eV": 8.3}, "plasmonic_quality_−ε1/ε2_at_633_nm": 0.22, "colour_CIELAB": {"L*": 76, "a*": -6, "b*": 17, "C*": 18}, "sunlight_absorbed_by_an_opaque_piece_percent": 40, "daylight_through_a_10_nm_film_percent": 39, "width_of_hyperbolic_range_eV": 0.0, "absorption_of_a_small_sphere_in_water_um2_per_um3": {"400 to 700 nm": 26, "700 to 1350 nm": 7.6}, "mean_interband_ε2_from_800_to_2500_nm": 27}, "structure": {"cell": {"a": 3.52, "c": 14.285}, "sites": [["Y", "2g", 0, 0, 0.1149], ["Y", "2g", 0, 0, 0.3718], ["Ru", "1c", 0.5, 0.5, 0], ["Au", "1d", 0.5, 0.5, 0.5], ["Au", "2h", 0.5, 0.5, 0.2449]], "relaxed_in": "r²SCAN", "starting_structure": "a calculated one from the Alexandria database"}, "ground_state": {"method": "r²SCAN", "program": "dft", "energy_above_hull_meV_per_atom": 30, "magnetic_order": "none"}, "notes_on_the_results": {"notes": ["The free electrons' plasma energy is 4.86 eV (4.9 across c and 4.8 along c). The mean ε₁ first rises through zero at 2.68 eV, but with an ε₂ of 6.8 that is too damped to count as a plasmon. The lowest zero that is sharp, or has little loss, is the plasmon at 12.11 eV.", "Up to 8 eV, the mean ε₂ of the transitions between bands has a local peak of 9.2 at 3.6 eV. It is already over 1 at 0.3 eV, the lowest energy that is looked at, so no onset is given. A clear window, in which it stays under 1 just above the plasmon, is looked for only where the plasmon lies under 5 eV.", "At 633 nm, depending on the polarisation, it reflects 46% across c and 55% along c, a contrast of 9 points.", "Between 0.5 and 5 eV, a small sphere of it in water absorbs with its most prominent peak at 2.63 eV, where its cross-section for each volume is 34 μm² per μm³ and ε is −0.85 + 5.6i for the polarisation that absorbs most. By 5 eV that cross-section has risen further, to 53. The sphere's plasmon needs ε₁ near −3.5 and a small ε₂.", "From 4.68 eV to 5.04 eV, ε₁ is negative for one polarisation and positive for another, and that is the widest of several such stretches. But to count as hyperbolic it has to be larger in size than ε₂ in both, and no such range is 0.05 eV wide. Within that stretch it comes nearest at 4.84 eV, where ε is 1.0 + 8.0i across c and −0.76 + 8.0i along c."]}, "run_times": {"this_property": ["r²SCAN single point with independent-particle optics (8 atoms, 324 k-points, 162-point k-mesh for the optics, 137 bands, k·p interpolation between the k-points): 75 s on 4 vCPUs (AMD EPYC)."]}}